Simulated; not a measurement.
{"material": "Fm-3m Fe₃Si(100) on Pnma Nb₂C(011)", "family": "joints between two conductors", "design": {"substrate": "Nb2C", "film": "Fe3Si", "fit": 1}, "method": "One abrupt interface between two stoichiometric slabs in vacuum, at 0 K, with the film strained to the substrate. Indices are on the axes of each space group's standard setting. Each crystal was relaxed beforehand in r²SCAN+rVV10 in VASP. The learned potential PET-MAD ranked its faces and endings, and with D3 chose the arrangement, and but for magnetic metals and some other magnets set the film's thinning and inner displacements and each slab's far face, which DFT holds as they are. r²SCAN+rVV10 in our DFT code (PAW, 480 eV, dipole correction) relaxed up to 6 Å on each side of the interface, and the same atoms of each slab alone, for up to three pairs of endings. The values are those of the pair with the highest work of separation less the cost of its two cuts, which is the potential's less what the bare slabs gain in DFT.", "check_against_measurements": {"summary": "The works were compared with published values for 30 pairs. The 6 pairs of solid elements, whose values rest on estimated surface energies, were 0.27 J/m² off (root mean square), but the 24 of a metal on a carbide, nitride or boride, mostly measured as liquid drops and then raised by 28% (the median by which the solid metals' calculated surface energies exceed their liquids' measured surface tensions), were 1.3 J/m² too high on average, and their differences hardly beat predicting none (1.15 against 1.26 J/m²). The work functions of 41 faces, nearly all of elements, were 0.31 eV off, and 0.11 eV too low on average. Works between other compounds, and the distance, are unchecked. About a fifth of the library was added after this comparison: most of its magnets, ordered alloys and semimetals, every crystal of over 24 atoms, and those with Pr, Nd or a noble gas.", "properties": {"work of separation": {"bar": "missed, with an error in a change of 1.18 J/m², against a bar of 0.45 and 1.44 for predicting no change", "least_change_taken_as_resolved": "1.45 J/m²"}, "contact potential": {"bar": "missed, with an error in a change of 0.41 eV, against a bar of 0.30 and 0.82 for predicting no change", "least_change_taken_as_resolved": "0.45 eV"}}}, "warnings": ["r²SCAN often makes a magnetic metal's moments too large, as it may Fe₃Si's.", "Nothing tests how far the two crystals would react in time, or whether this interface could be grown. Other faces, endings or oxygen contents can give very different values."], "caution": "Some of these results are doubtful; see the notes after them.", "substrate": {"formula": "Nb2C", "space_group": "Pnma", "lattice_lengths_A": [10.951, 3.088, 4.964], "face": "(011)", "cells_in_the_ending": 1, "outer_planes_before_relaxing": "Nb₂, C₂ at 0.6 Å, Nb₄ at 1.3 Å, C₂ at 1.9 Å (the cut goes through a plane of Nb₄, and leaves it partly filled, with Nb₂)", "on_the_relaxed_bare_face": "each element's outermost atom lies at a depth of 0.0 Å for Nb and 0.3 Å for C", "bare_work_function_eV": 3.9}, "film": {"formula": "Fe3Si", "space_group": "Fm-3m", "lattice_lengths_A": [5.609, 5.609, 5.609], "face": "(100)", "cells_in_the_ending": 1, "outer_planes_before_relaxing": "Fe₂, FeSi at 1.4 Å, Fe₂ at 2.8 Å", "on_the_relaxed_bare_face": "each element's outermost atom lies at a depth of 0.0 Å for Fe and 1.5 Å for Si", "note": "The lattice lengths are the unstrained crystal's, and the bare levels the strained film's.", "bare_work_function_eV": 4.19}, "fit": "4 cells of Fe₃Si(100) on 1 of Nb₂C(011), with [001] along [01-1], in 64.0 Å² and 140 atoms; the film is strained by +4.2% and −2.4% in the plane and −1.0% along its normal", "values": {"work_of_separation_J_per_m2": 4.05, "shortest_distance_across_A": 1.94, "contact_potential_eV": 0.29}, "standard_errors": {}, "definitions": {"work_of_separation_J_per_m2": "The energy to part the interface into two relaxed slabs, with the film still strained.", "shortest_distance_across_A": "The shortest distance between an atom of the substrate and one of the film.", "contact_potential_eV": "The film's work function less the substrate's, on the bare faces that join."}, "search": ["the learned potential PET-MAD, with D3's dispersion, relaxed 32 placings of 2 pairs of endings, and has a work of separation of 5.00 J/m² for this one", "Nb₂C ends, before relaxing and in one cell of its face, in Nb₂, C₂ at 0.6 Å, Nb₄ at 1.3 Å, C₂ at 1.9 Å (the cut goes through a plane of Nb₄, and leaves it partly filled, with Nb₂)", "Fe₃Si ends, before relaxing and in one cell of its face, in Fe₂, FeSi at 1.4 Å, Fe₂ at 2.8 Å", "the potential has no spin, and was given Cr in place of Fe", "in the search, magnetic Fe₃Si kept its bulk's structure throughout"], "other_endings": ["in the same DFT with Fe₃Si ending in FeSi, Fe₂ at 1.4 Å, FeSi at 2.8 Å, which ranks 0.65 J/m² behind: contact potential +0.08 eV and work of separation 3.39 J/m², with a bare work function of 3.98 eV for Fe₃Si and Fe–C nearest across (its joined cell's furthest atom, of Nb, moved 0.36 Å)"], "bonding": "shortest distance across 1.94 Å (Fe–C, the film's atom first); contacts within 1.17 times their covalent radii and 0.7 Å of both atoms' shortest: Fe–C 6.2 per nm² at 1.94–2.32 Å, Fe–Nb 25.0 per nm² at 2.34–3.34 Å, Si–Nb 1.6 per nm² at 2.69 Å", "magnetism": ["bulk Fe₃Si is ferromagnetic, with 2.1 to 2.6 µB on Fe and 6.5 µB for each formula unit, which came lowest from 10 collinear starts in VASP's r²SCAN before it was relaxed, by 89 meV for each magnetic atom; longer and non-collinear orders weren't tried, and the real crystal's may differ", "in our DFT code's spheres, which differ from VASP's, its magnetic atoms nearest the interface have 2.2 to 2.9 µB on Fe, against 3.1 µB on Fe at the bare face; inside the slab they have 2.1 to 2.7 µB on Fe", "with spins started as in the bulk, the joined cell has 139.4 µB, and its parts 145.5"], "moments_of_the_structures_atoms_bohr_magnetons": [-0.01, -0.01, 0.0, -0.0, -0.0, -0.01, -0.0, -0.0, -0.0, 0.0, -0.0, 0.0, -0.0, -0.0, -0.0, -0.0, 0.0, 0.0, 0.0, 0.0, -0.0, -0.0, 0.0, 0.0, -0.0, -0.0, 0.0, -0.0, 0.0, 0.0, -0.0, -0.0, 0.0, 0.0, -0.0, -0.0, -0.0, -0.0, 0.0, 0.0, -0.0, 0.0, -0.0, -0.01, 0.0, 0.0, -0.01, 0.0, 0.02, 0.01, 0.0, 0.01, -0.05, -0.03, -0.09, -0.1, -0.01, -0.01, -0.04, -0.12, 3.02, -0.04, 2.25, 2.26, 2.62, -0.09, 2.23, 2.23, 2.66, -0.09, 2.11, 2.22, 2.67, -0.09, 2.29, 2.26, 2.72, -0.07, 2.79, 2.22, 3.02, -0.04, 2.26, 2.26, 2.62, -0.09, 2.23, 2.21, 2.66, -0.09, 2.21, 2.17, 2.66, -0.09, 2.19, 2.19, 2.64, -0.08, 2.18, 2.85, 3.02, -0.04, 2.26, 2.26, 2.62, -0.09, 2.22, 2.22, 2.66, -0.09, 2.2, 2.22, 2.69, -0.09, 2.29, 2.19, 2.71, -0.06, 2.18, 2.23, 3.02, -0.03, 2.26, 2.26, 2.62, -0.09, 2.23, 2.22, 2.67, -0.09, 2.15, 2.16, 2.61, -0.07, 2.03, 2.19, 2.7, -0.1, 2.77, 2.88], "structure": {"cell_A": [[5.846, 0.0, 0.0], [0.0, 10.951, 0.0], [0.0, 0.0, 40.32]], "symbols": "Nb Nb C C Nb Nb Nb Nb C C Nb Nb Nb Nb C C Nb Nb Nb Nb C C Nb Nb Nb Nb C C Nb Nb Nb Nb C C Nb Nb Nb Nb C C Nb Nb Nb Nb C C Nb Nb Nb Nb C C Nb Nb Nb Nb C C Nb Nb Fe Si Fe Fe Fe Si Fe Fe Fe Si Fe Fe Fe Si Fe Fe Fe Si Fe Fe Fe Si Fe Fe Fe Si Fe Fe Fe Si Fe Fe Fe Si Fe Fe Fe Si Fe Fe Fe Si Fe Fe Fe Si Fe Fe Fe Si Fe Fe Fe Si Fe Fe Fe Si Fe Fe Fe Si Fe Fe Fe Si Fe Fe Fe Si Fe Fe Fe Si Fe Fe Fe Si Fe Fe", "substrate_atoms": 60, "positions_from_the_learned_potential_A": [[3.92, 8.67, 7.11], [1.0, 7.76, 7.1], [4.96, 6.78, 7.39], [2.04, 9.65, 7.39], [2.97, 0.43, 8.17], [0.05, 5.05, 8.17], [0.17, 10.44, 8.12], [3.09, 5.98, 8.12], [4.08, 4.09, 8.63], [1.15, 1.38, 8.63], [5.1, 2.23, 9.28], [2.17, 3.24, 9.28], [2.23, 8.68, 9.47], [5.15, 7.74, 9.47], [3.25, 6.8, 10.07], [0.33, 9.62, 10.07], [1.34, 0.49, 10.71], [4.27, 4.98, 10.71], [4.27, 10.46, 10.65], [1.35, 5.96, 10.65], [2.36, 4.11, 11.28], [5.28, 1.37, 11.28], [3.39, 2.23, 11.91], [0.47, 3.24, 11.91], [0.57, 8.71, 12.02], [3.5, 7.72, 12.02], [1.61, 6.84, 12.65], [4.53, 9.59, 12.65], [5.52, 0.5, 13.27], [2.6, 4.97, 13.27], [2.63, 10.45, 13.29], [5.55, 5.98, 13.29], [0.7, 4.11, 13.91], [3.63, 1.36, 13.91], [1.73, 2.21, 14.47], [4.65, 3.26, 14.47], [4.73, 8.71, 14.66], [1.81, 7.71, 14.67], [5.77, 6.87, 15.31], [2.84, 9.56, 15.31], [3.85, 0.46, 15.91], [0.92, 5.02, 15.91], [0.95, 10.4, 15.89], [3.87, 6.03, 15.89], [4.91, 4.19, 16.45], [1.99, 1.29, 16.44], [0.09, 2.2, 16.85], [3.01, 3.27, 16.85], [2.98, 8.67, 17.37], [0.05, 7.77, 17.37], [3.97, 6.92, 18.05], [1.04, 9.51, 18.06], [2.12, 0.35, 18.51], [5.06, 5.14, 18.52], [5.03, 10.48, 18.59], [2.11, 5.95, 18.56], [3.23, 4.2, 18.78], [0.3, 1.29, 18.79], [4.45, 2.44, 19.19], [1.52, 3.06, 19.17], [4.72, 0.0, 33.22], [1.8, 0.0, 33.22], [0.34, 1.37, 31.84], [3.26, 1.37, 31.84], [1.8, 0.0, 30.45], [4.72, 0.0, 30.45], [3.26, 1.37, 29.06], [3.26, 9.58, 29.06], [4.72, 0.0, 27.67], [1.8, 0.0, 27.67], [3.26, 9.58, 26.29], [3.26, 1.37, 26.29], [1.8, 0.0, 24.9], [4.72, 0.0, 24.9], [3.26, 1.37, 23.51], [3.26, 9.58, 23.51], [4.72, 0.0, 22.12], [1.8, 0.0, 22.12], [3.26, 9.58, 20.73], [3.26, 1.37, 20.73], [4.72, 5.48, 33.22], [1.8, 5.48, 33.22], [0.34, 6.85, 31.84], [3.26, 6.85, 31.84], [1.8, 5.48, 30.45], [4.72, 5.48, 30.45], [3.26, 6.85, 29.06], [3.26, 4.11, 29.06], [4.72, 5.48, 27.67], [1.8, 5.48, 27.67], [3.26, 4.11, 26.29], [3.26, 6.85, 26.29], [1.8, 5.48, 24.9], [4.72, 5.48, 24.9], [3.26, 6.85, 23.51], [3.26, 4.11, 23.51], [4.72, 5.48, 22.12], [1.8, 5.48, 22.12], [3.26, 4.11, 20.73], [3.26, 6.85, 20.73], [1.8, 2.74, 33.22], [4.72, 2.74, 33.22], [3.26, 4.11, 31.84], [0.34, 4.11, 31.84], [4.72, 2.74, 30.45], [1.8, 2.74, 30.45], [0.34, 4.11, 29.06], [0.34, 1.37, 29.06], [1.8, 2.74, 27.67], [4.72, 2.74, 27.67], [0.34, 1.37, 26.29], [0.34, 4.11, 26.29], [4.72, 2.74, 24.9], [1.8, 2.74, 24.9], [0.34, 4.11, 23.51], [0.34, 1.37, 23.51], [1.8, 2.74, 22.12], [4.72, 2.74, 22.12], [0.34, 1.37, 20.73], [0.34, 4.11, 20.73], [1.8, 8.21, 33.22], [4.72, 8.21, 33.22], [3.26, 9.58, 31.84], [0.34, 9.58, 31.84], [4.72, 8.21, 30.45], [1.8, 8.21, 30.45], [0.34, 9.58, 29.06], [0.34, 6.85, 29.06], [1.8, 8.21, 27.67], [4.72, 8.21, 27.67], [0.34, 6.85, 26.29], [0.34, 9.58, 26.29], [4.72, 8.21, 24.9], [1.8, 8.21, 24.9], [0.34, 9.58, 23.51], [0.34, 6.85, 23.51], [1.8, 8.21, 22.12], [4.72, 8.21, 22.12], [0.34, 6.85, 20.73], [0.34, 9.58, 20.73]], "relaxed_positions_A": [[3.92, 8.67, 7.11], [1.0, 7.76, 7.1], [4.96, 6.78, 7.39], [2.04, 9.65, 7.39], [2.97, 0.43, 8.17], [0.05, 5.05, 8.17], [0.17, 10.44, 8.12], [3.09, 5.98, 8.12], [4.08, 4.09, 8.63], [1.15, 1.38, 8.63], [5.1, 2.23, 9.28], [2.17, 3.24, 9.28], [2.23, 8.68, 9.47], [5.15, 7.74, 9.47], [3.25, 6.8, 10.07], [0.33, 9.62, 10.07], [1.34, 0.49, 10.71], [4.27, 4.98, 10.71], [4.27, 10.46, 10.65], [1.35, 5.96, 10.65], [2.36, 4.11, 11.28], [5.28, 1.37, 11.28], [3.39, 2.23, 11.91], [0.47, 3.24, 11.91], [0.57, 8.71, 12.02], [3.5, 7.72, 12.02], [1.61, 6.84, 12.65], [4.53, 9.59, 12.65], [5.52, 0.5, 13.27], [2.6, 4.97, 13.27], [2.63, 10.45, 13.29], [5.55, 5.98, 13.29], [0.7, 4.11, 13.91], [3.63, 1.36, 13.91], [1.73, 2.22, 14.5], [4.65, 3.26, 14.5], [4.75, 8.72, 14.66], [1.82, 7.71, 14.66], [5.78, 6.87, 15.31], [2.85, 9.56, 15.31], [3.86, 0.46, 15.88], [0.94, 5.01, 15.89], [0.94, 10.43, 15.89], [3.88, 6.0, 15.89], [4.91, 4.18, 16.48], [1.97, 1.31, 16.47], [0.08, 2.24, 16.99], [3.03, 3.23, 16.99], [3.0, 8.68, 17.37], [0.07, 7.76, 17.37], [3.99, 6.88, 18.0], [1.05, 9.56, 18.0], [2.13, 0.41, 18.47], [5.07, 5.08, 18.49], [5.05, 10.52, 18.51], [2.14, 5.93, 18.47], [3.21, 4.16, 18.93], [0.27, 1.34, 18.93], [4.4, 2.43, 19.5], [1.49, 3.07, 19.42], [4.8, -0.01, 33.29], [1.88, -0.01, 33.29], [0.42, 1.35, 31.9], [3.34, 1.35, 31.9], [1.88, -0.01, 30.51], [4.8, -0.01, 30.51], [3.34, 1.35, 29.12], [3.34, 9.57, 29.12], [4.8, -0.01, 27.74], [1.88, -0.01, 27.74], [3.34, 9.57, 26.35], [3.34, 1.35, 26.35], [1.88, -0.03, 24.96], [4.83, -0.02, 24.95], [3.34, 1.28, 23.52], [3.39, 9.53, 23.54], [4.91, -0.17, 22.14], [1.77, -0.24, 22.31], [3.46, 9.55, 20.53], [3.08, 0.96, 20.93], [4.8, 5.46, 33.29], [1.88, 5.46, 33.29], [0.42, 6.83, 31.9], [3.34, 6.83, 31.9], [1.88, 5.46, 30.51], [4.8, 5.46, 30.51], [3.34, 6.83, 29.12], [3.34, 4.09, 29.12], [4.8, 5.46, 27.74], [1.88, 5.46, 27.74], [3.34, 4.09, 26.35], [3.34, 6.83, 26.35], [1.89, 5.47, 24.96], [4.8, 5.48, 24.96], [3.35, 6.93, 23.61], [3.36, 4.13, 23.54], [4.77, 5.67, 22.25], [1.9, 5.59, 22.27], [3.3, 4.45, 20.86], [3.65, 7.07, 20.29], [1.88, 2.72, 33.29], [4.8, 2.72, 33.29], [3.34, 4.09, 31.9], [0.42, 4.09, 31.9], [4.8, 2.72, 30.51], [1.88, 2.72, 30.51], [0.42, 4.09, 29.12], [0.42, 1.35, 29.12], [1.88, 2.72, 27.74], [4.8, 2.72, 27.74], [0.42, 1.35, 26.35], [0.42, 4.09, 26.35], [4.8, 2.71, 24.94], [1.89, 2.72, 24.93], [0.39, 4.13, 23.54], [0.41, 1.34, 23.53], [1.89, 2.77, 22.21], [4.74, 2.66, 22.16], [0.52, 1.13, 20.84], [0.25, 4.34, 20.95], [1.88, 8.2, 33.29], [4.8, 8.2, 33.29], [3.34, 9.57, 31.9], [0.42, 9.57, 31.9], [4.8, 8.2, 30.51], [1.88, 8.2, 30.51], [0.42, 9.57, 29.12], [0.42, 6.83, 29.12], [1.88, 8.2, 27.74], [4.8, 8.2, 27.74], [0.42, 6.83, 26.35], [0.42, 9.57, 26.35], [4.81, 8.2, 25.0], [1.91, 8.21, 25.02], [0.42, 9.45, 23.6], [0.46, 6.91, 23.57], [2.0, 8.16, 22.07], [4.92, 8.21, 22.06], [0.6, 6.8, 20.52], [0.74, 9.34, 20.29]], "largest_force_eV_per_A": 0.23}, "notes_on_the_results": {"warnings": ["Relaxation hadn't settled in the joined cell (0.23 eV/Å)."]}, "run_times": ["structure search with the learned potential PET-MAD and D3 (140 atoms): 176 s on 16 vCPUs (Intel Xeon).", "r²SCAN+rVV10 relaxation of a slab in our DFT code, 8 runs (60 to 140 atoms): 145 to 4,805 s each on 16 vCPUs (AMD EPYC, Intel Xeon).", "r²SCAN+rVV10 single point of a slab in our DFT code, 2 runs (140 atoms): 1,330 to 1,488 s each on 60 vCPUs (AMD EPYC, Intel Xeon).", "r²SCAN+rVV10 single point of a slab in our DFT code, 3 runs (60 to 80 atoms): 48 to 394 s each on 16 vCPUs (Intel Xeon)."]}